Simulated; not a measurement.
{"formula": "AgCuIn2S4", "space_group": "I-4", "property": "surface energy and band edges", "of": {"face": "(1 0 2)", "terminations": ["S, with AgCuIn2S3 at 0.16 Å beneath it as cut", "AgCuIn2S3, with S at 0.16 Å beneath it as cut"]}, "method": {"name": "r²SCAN on a slab, with HSE06 for the band edges that are marked so", "program": "dft", "known_error": "In our tests on ten faces, ionisation energies were on average 0.4 eV off in HSE06 and 0.8 in r²SCAN, and up to 1.1 and 1.7 too low (MgO), and seven faces' affinities 0.3 and 0.4 eV off on average, and up to 0.9 and 1.2; the surface energy is untested."}, "notes": ["The band edges are the crystal's own, and leave out the face's states in the gap, which either side may hold.", "The cut breaks 4.4 In–S (2.48 to 2.50 Å), 2.2 Ag–S (2.54 Å) and 2.2 Cu–S (2.32 Å) bonds per nm², for the two new faces together.", "The slab's two sides differ, so its energy and stress are their means, and any pair of numbers is in the order of the terminations.", "The slab is bare and stoichiometric. A learned potential (PET-OMat) chose its cut and starting positions, from which r²SCAN relaxed it, with its middle held. A reconstruction may have been missed.", "The remaining notes are on the crystal's structure and ground state.", "r²SCAN puts Cu's and Ag's filled d levels too high, so such a compound's gap is typically 0.6 to 1.1 eV too narrow, and can close."], "values": {"mean_surface_energy_J_per_m2": 0.52, "ionisation_energy_eV": [5.43, 5.45], "electron_affinity_eV": [4.99, 5.01], "ionisation_energy_hse06_eV": [6.05, 6.07], "electron_affinity_hse06_eV": [4.79, 4.82], "filled_surface_states_above_valence_top_eV": 0.2, "mean_tensile_surface_stress_averaged_over_directions_N_per_m": 0.2, "outer_atoms_move_out_from_slab_middle_A": [{"S": 0.24}, {"Ag": -0.43, "Cu": -0.47, "In": {"least": -0.76, "greatest": -0.42}, "S": {"least": -0.08, "greatest": 0.43}}]}, "structure": {"cell": {"a": 5.671, "c": 11.362}, "sites": [["Ag", "2a", 0, 0, 0], ["Cu", "2c", 0, 0.5, 0.25], ["In", "2b", 0, 0, 0.5], ["In", "2d", 0, 0.5, 0.75], ["S", "8g", 0.2318, 0.2588, 0.3668]], "relaxed_in": "r²SCAN", "starting_structure": "a calculated one from the Materials Project", "slab": {"atoms": 72, "thickness_A": 18.1, "surface_cell": {"a": 5.67, "b": 16.05, "gamma": 90.0}}}, "ground_state": {"method": "r²SCAN", "program": "dft", "energy_above_hull_meV_per_atom": 6, "magnetic_order": "none"}, "run_times": {"this_property": ["The learned potential PET-OMat, first guess at the structure, which DFT may not use (8 atoms): 9 s on 4 vCPUs (AMD EPYC).", "The learned potential PET-OMat, screening and relaxations of candidate slabs, 4 runs (at most 128 atoms): from 62 s (1 face) to 7.6 min (14 faces) on 16 vCPUs, summing to 12 min.", "r²SCAN single point, 21 runs: from 16 s (48 atoms, 3 k-points, cell with vacuum) to 8.2 min (96 atoms, 28 k-points, cell with vacuum) on 16 vCPUs (AMD EPYC), summing to 35 min.", "r²SCAN single point, 8 runs: from 22 s (8 atoms, 170 k-points) to 68 s (16 atoms, 132 k-points) on 4 vCPUs (AMD EPYC), summing to 5.0 min.", "r²SCAN relaxation in a fixed cell, 8 runs (cell with vacuum): from 29 s (24 atoms, 16 k-points, 5 steps) to 2.4 min (72 atoms, 8 k-points, 5 steps) on 16 vCPUs (AMD EPYC), summing to 8.0 min.", "r²SCAN single point with band energies, 4 runs (cell with vacuum): from 82 s (32 atoms, 25 k-points, bands at 29 k-points) to 3.7 min (72 atoms, 10 k-points, bands at 22 k-points) on 16 vCPUs (AMD EPYC), summing to 8.1 min.", "r²SCAN single point with band energies, 2 runs (8 atoms, bands at 1 k-point): 10 s (75 k-points) and 12 s (5×5×5 k-mesh) on 4 vCPUs (AMD EPYC).", "HSE06 single point (8 atoms, 75 k-points): 12 s on 16 vCPUs (AMD EPYC).", "HSE06 single point, 4 runs (cell with vacuum): from 9.6 min to 13 min (both of those: 24 atoms, 9 k-points) on 16 vCPUs (AMD EPYC), summing to 44 min.", "Together these used 29 vCPU-hours.", "These runs were for 6 cuts of its faces together."]}}